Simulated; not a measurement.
{"formula": "GaAlN2", "space_group": "Pmc2_1", "property": "point defect", "of": {"defect": "Al on Ga's site"}, "method": {"name": "HSE06 supercell at one k-point, with the atoms held where r²SCAN left them after a search in PBEsol, and corrected for its size", "program": "VASP 6.6.1, with our DFT code for the band gap and the permittivities, and pydefect 0.10.1 for the correction", "known_error": "This sort of defect wasn't checked systematically, but donors' levels deeper than 0.1 eV were 0.3 eV from measured ones on average, and anion vacancies' 0.5 eV."}, "notes": ["Charges from +2 to −2 were calculated, in a supercell of 64 atoms whose images lie 9.8 Å apart. There, at one mean-value k-point, away from Γ, VASP relaxed 13 defect structures with PBEsol, and then, with r²SCAN, the best at each charge that the defect held. A relaxation stops, often at its first step in the second functional, once it is predicted to gain under 4 meV more in the first or 8 meV in the second, and that gain is counted. One that runs out of steps may have up to 50 meV left. The size correction (after Kumagai and Oba) uses a static permittivity of 8.6 to 9.7 by axis.", "VASP then ran HSE06 on one of the defect's structures and on the perfect cell, with the atoms held. Those are the states that were stable in r²SCAN or might become so, and the hybrid hasn't tested any other charge. The valence-band top is the perfect cell's highest level, moved by r²SCAN's step from its k-point to the true top, and the gap of 4.4 eV is HSE06's by our DFT code.", "An electron that might trap itself beside it wasn't sought. Only the nearest neighbours are listed, so longer bonds may be left out.", "The remaining notes are on the crystal's structure and ground state.", "The gap in r²SCAN is typically 20 to 30% too narrow, by our tests."], "caution": "Some of these results are doubtful; see the notes after them.", "values": {"host_band_gap_eV": 4.38, "stable_charges": [0], "transition_levels": []}, "structure": {"cell": {"a": 3.145, "b": 5.438, "c": 5.093}, "sites": [["Ga", "2a", 0, 0.1683, 0], ["Al", "2b", 0.5, 0.3342, 0.4995], ["N", "2a", 0, 0.1734, 0.385], ["N", "2b", 0.5, 0.3404, 0.8712]], "relaxed_in": "r²SCAN", "starting_structure": "an ordered model of a disordered alloy, made by putting other elements into a structure from the Materials Project or the Crystallography Open Database and relaxing it with the learned potential PET-OMat"}, "ground_state": {"method": "r²SCAN", "program": "our DFT code", "energy_above_hull_meV_per_atom": 3, "magnetic_order": "none"}, "notes_on_the_results": {"notes": ["The defect is neutral at every Fermi level, with no level found in the gap. No positive state was found to be stable in the gap. No negative state was found to be stable in the gap.", "Counting from the valence-band top, the study from r²SCAN's energies, in the same gap, has no level in the gap.", "At a charge of 0, it has 4 N at 1.89 Å, where Ga had 4 N at 1.95 Å.", "HSE06 often makes so wide a gap too narrow, by a few tenths of an eV or, in the widest, by over 2 eV, so levels may lie further from one edge or both than is given, and one just inside the true gap may be missed."]}, "run_times": {"this_property": ["Our DFT code, r²SCAN single point (8 atoms, 108 k-points): 5 s on 4 vCPUs (AMD EPYC).", "Our DFT code, HSE06 single point (8 atoms, 72 k-points): 9 s on 16 vCPUs (AMD EPYC).", "Our DFT code, r²SCAN single point with band energies (8 atoms, 250 k-points, bands at 4 k-points): 7 s on 4 vCPUs (AMD EPYC).", "Our DFT code, r²SCAN DFPT Γ-point phonons, permittivity and Born charges with their ground state (8 atoms, 108 k-points, further k-points of its own for the field's response): 10 s on 16 vCPUs (AMD EPYC).", "pydefect, finite-size charge corrections, 15 runs: 2 to 3 s each on 4 vCPUs (AMD EPYC), summing to 38 s.", "Its runs, timed or not, include those on the perfect crystal, and the semilocal search for the defect's structures."]}}